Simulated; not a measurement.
{"formula": "Cu2SbTe2", "space_group": "P6_3/mmc", "property": "orbital make-up of the electronic states", "method": {"name": "r²SCAN+rVV10, with Löwdin's projections of the states", "program": "our DFT code", "known_error": "In our tests on 61 crystals, our DFT code and VASP agreed within 0.05 eV on a centre and 1 point on a share nine times in ten, but another choice of orbitals often changes a share by 10 to 60% of itself, and typically moves a centre by 0.1 eV, or by 0.3 for an early metal's d and 0.7 for a metal's p."}, "notes": ["Our DFT code projects the states on free atoms' orbitals, made orthogonal by Löwdin's method, and our own script averages over energy, so counts and shares are approximate.", "A shell's centre is the mean energy of the middle 80% of its filled states, over all its element's atoms, and its marks are the means around their 10% and 90% points. Its count includes its share of the bonds, so a formally empty shell has one too.", "Energies are from the Fermi level, and states are counted down to −12 eV, or −17 for Sb 5s, Sb 5p, Te 5s and Te 5p. A shell may have gaps between its marks, so its centre is a mean and needn't be a level. Weight in a distant band can pull a mark far out, and the centre too.", "Densities of states are of both spins, and are converged to about 5%, except beside narrow peaks and in dips. Those at the Fermi level are averaged over about 0.1 eV, so beside a steep edge they take in its tail.", "The rest of the states lies in shells that aren't named, such as most elements' outer s, or in no orbital, as between the atoms. Most metals' empty p shells aren't projected on, so their neighbours' counts and shares take in part of that weight.", "These states are calculated without spin–orbit coupling, which would split Sb 5p and Te 5p."], "structure": {"cell": {"a": 4.099, "c": 15.524}, "sites": [["Cu", "4e", 0, 0, 0.1631], ["Sb", "2c", "1/3", "2/3", 0.25], ["Te", "4f", "1/3", "2/3", 0.5891]], "relaxed_in": "r²SCAN+rVV10", "starting_structure": "a calculated one from the Alexandria database"}, "values": {"filled_shells": {"Cu 3d": {"electrons_per_atom": 9.7, "centre_eV": -3.49, "lower_mark_eV": -4.5, "upper_mark_eV": -2.3}, "Sb 5s": {"electrons_per_atom": 1.9, "centre_eV": -9.34, "lower_mark_eV": -11.9, "upper_mark_eV": -2.3}, "Sb 5p": {"electrons_per_atom": 3.2, "centre_eV": -4.1, "lower_mark_eV": null, "upper_mark_eV": -1.3}, "Te 5s": {"electrons_per_atom": 1.9, "centre_eV": -11.34, "lower_mark_eV": -12.5, "upper_mark_eV": -6.6}, "Te 5p": {"electrons_per_atom": 4.4, "centre_eV": -2.96, "lower_mark_eV": -5.6, "upper_mark_eV": -0.6}}, "states_at_the_fermi_level_per_eV_per_atom": 0.43, "mean_states_per_eV_per_atom_in_ranges_from_the_fermi_level": {"−1.5 to 0 eV": 0.52, "−0.3 to 0 eV": 0.46, "0 to 0.3 eV": 0.34, "0 to 1.5 eV": 0.4}, "shares_at_the_fermi_level_percent": {"Te 5p": 61, "Cu 3d": 14, "Sb 5p": 12, "Sb 5s": 4, "Te 5s": 1, "the rest": 8}, "states_at_the_fermi_level_per_eV_per_atom_of_its_element": {"Cu 3d": 0.15, "Sb 5s": 0.08, "Sb 5p": 0.26, "Te 5s": 0.012, "Te 5p": 0.66}}, "ground_state": {"method": "r²SCAN+rVV10", "program": "our DFT code", "energy_above_hull_meV_per_atom": 34, "magnetic_order": "none"}, "notes_on_the_results": {"notes": ["Part of Sb 5p lies far down, among the s bands, which pull its lower mark down to −7.3 eV, so that isn't given as a value.", "Within 1.5 eV of the Fermi level the density of states, per eV and atom and averaged over about 0.1 eV, is highest (0.75) at +1.40 eV. Within 1.5 eV of the Fermi level it is lowest (0.20) at +0.60 eV."]}, "run_times": {"this_property": ["Our DFT code, r²SCAN+rVV10 single point with density of states (10 atoms, 300 k-points, 1,805-point k-mesh for the density of states): 19 s on 16 vCPUs (AMD EPYC)."]}}